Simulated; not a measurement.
{"material": "amorphous BaTiO₃", "nominal_atomic_percent": {"Ba": 20.0, "O": 60.0, "Ti": 20.0}, "how_its_cells_were_made": "The learned potential PET-MAD-S 1.6 cooled 6 melts of about 100 atoms (starting temperature 3800 to 4300 K) at 83 to 94 K/ps, with its pressure corrected to DFT's, to 45% of their starting temperature, and then to 300 K in a few ps. VASP, in r²SCAN+rVV10 without spin, then relaxed each glass's atoms and volume at 0 K. Springs kept the hot anions from pairing. So fast a quench leaves more disorder than a real glass has, and the composition may really crystallise or unmix.", "cell": "Number 1 of 6. One cell's values scatter about the glass's.", "atoms_in_the_cell": {"Ba": 20, "O": 60, "Ti": 20}, "structure": {"method": "A learned potential's quench, last relaxed in r²SCAN+rVV10 by our DFT code.", "cubic_cell_side_angstrom": 11.774, "positions_angstrom": {"Ba": [[1.91, 9.67, 4.67], [8.3, 10.07, 0.76], [2.08, 0.32, 7.44], [7.47, 2.75, 7.94], [5.03, 0.8, 5.04], [3.31, 5.77, 5.54], [9.76, 10.82, 4.53], [9.33, 2.9, 1.19], [7.07, 9.89, 8.66], [2.08, 4.59, 1.46], [11.12, 4.32, 9.6], [3.05, 4.36, 9.03], [0.5, 8.28, 1.74], [10.48, 0.88, 7.33], [8.09, 5.99, 6.63], [11.53, 7.65, 6.6], [5.94, 1.39, 0.82], [11.49, 9.59, 9.55], [3.5, 10.39, 11.1], [6.55, 4.95, 3.07]], "O": [[4.88, 1.55, 7.61], [7.81, 4.75, 9.66], [0.65, 2.3, 6.14], [5.53, 2.98, 10.1], [11.59, 10.39, 6.55], [7.59, 7.03, 4.43], [6.88, 3.75, 0.64], [4.06, 0.23, 2.42], [11.6, 5.47, 2.1], [5.77, 10.69, 0.86], [7.2, 7.22, 8.86], [1.74, 0.38, 0.6], [5.09, 5.74, 10.62], [11.18, 1.47, 0.03], [0.91, 4.95, 7.33], [10.59, 5.6, 5.25], [9.53, 2.16, 9.49], [2.37, 9.9, 8.81], [1.42, 3.1, 10.73], [8.38, 0.82, 11.64], [8.37, 1.15, 5.73], [5.08, 8.44, 7.84], [10.89, 10.49, 0.16], [9.36, 11.13, 9.35], [0.68, 4.1, 4.32], [8.91, 7.97, 10.97], [9.96, 6.73, 8.59], [3.25, 9.38, 2.25], [4.18, 5.59, 2.75], [3.02, 1.1, 9.9], [3.53, 7.08, 0.62], [2.29, 0.61, 4.5], [1.78, 2.24, 2.63], [2.24, 7.91, 6.57], [7.15, 2.17, 3.19], [5.46, 8.44, 10.69], [1.53, 5.7, 10.81], [5.77, 10.36, 3.91], [7.29, 9.23, 6.08], [1.45, 8.54, 11.14], [3.31, 7.1, 9.14], [9.82, 3.27, 3.71], [3.61, 10.36, 6.43], [10.13, 3.63, 7.13], [9.67, 5.5, 11.36], [9.69, 8.04, 1.66], [7.36, 3.79, 5.48], [3.31, 3.11, 5.1], [0.27, 0.55, 9.49], [8.09, 9.23, 3.36], [2.2, 7.23, 3.49], [7.12, 6.35, 0.39], [5.65, 11.76, 9.93], [9.02, 5.78, 2.54], [4.85, 7.77, 4.39], [5.58, 8.2, 1.84], [9.94, 0.28, 2.27], [0.73, 11.04, 2.68], [10.54, 8.27, 4.26], [5.19, 5.56, 7.7]], "Ti": [[6.6, 8.73, 4.57], [8.94, 6.57, 0.79], [6.46, 4.48, 10.85], [9.76, 0.72, 10.5], [4.92, 10.14, 2.31], [8.26, 2.53, 4.56], [4.76, 1.39, 9.37], [11.39, 11.76, 1.28], [5.43, 7.3, 0.21], [2.24, 0.48, 2.53], [9.1, 7.68, 3.43], [5.27, 6.92, 8.83], [3.87, 7.39, 2.81], [2.5, 7.15, 10.8], [3.31, 8.98, 7.57], [11.6, 4.08, 6.21], [1.79, 2.46, 4.6], [8.67, 6.62, 9.81], [1.21, 1.36, 10.83], [10.84, 4.85, 3.58]]}}, "density": {"method": "The volume that VASP's r²SCAN+rVV10 gave after the learned potential's quench.", "known_error": "It was 4% from the measured density (root mean square) in 45 oxide glasses and dense films.", "g_per_cm3": 4.75}, "thermal_conductivity": {"method": "Calculated by the harmonic theory of Allen and Feldman, in r²SCAN+rVV10 without spin, by our plane-wave PAW DFT code. That relaxed the cell's atoms again at its volume, to 0.003 eV/Å, and found its force constants by perturbation theory, at 500 eV and Γ. They were interpolated to 4×4×4 wavevectors, with the long-ranged forces of the Born charges. A mode's diffusivity sums its couplings to the others by the heat flux, and we gave that sum's delta function a Gaussian's standard deviation of 0.91 meV, which is four spacings of the lower half of the modes. The modes have Bose–Einstein statistics, and the structure is frozen at every temperature. Anharmonicity, the long free paths of sound waves, any electrons' heat and a film's interfaces are left out.", "known_error": "It usually reads low, and it failed its check on films. For about 55 bulk oxide glasses at room temperature, it gave a median 0.8 of the measured value, and 0.65 to 1.1 for eight in ten. About a quarter of those were measured as diffusivities, which we multiplied by our own heat capacities. For 19 oxide and nitride films the median was 0.8 too, but that range was 0.5 to 1.6, and it predicted the changes between one laboratory's films no better than assuming none. In–Zn and In–Ga–Zn oxides read 0.45 to 0.75, and no oxide of Hf or Zr could be checked. Other temperatures are nearly unchecked, and the cold values can be much lower still, as Si₃N₄'s was at 100 K.", "at_300_k_w_per_m_k": 0.531, "along_x_y_and_z_at_300_k_w_per_m_k": [0.494, 0.527, 0.57], "by_temperature_w_per_m_k": {"100 K": 0.328, "150 K": 0.408, "200 K": 0.463, "250 K": 0.502, "300 K": 0.531, "400 K": 0.568, "500 K": 0.589, "600 K": 0.603}}, "dielectric_response": {"method": "Perturbation theory in r²SCAN+rVV10 by our DFT code, on a shifted 2×2×2 mesh, with the ions' part from the harmonic modes at Γ. One soft mode can dominate that part in a cell.", "known_error": "These weren't themselves checked against measurements. In 356 oxide cells both constants were a median 2% above those of a method in VASP, whose static constant erred by about 25% against measured oxides. That one was 1.6 to 1.8 times too high for five of nine films with much La or Zr, and only 0.4 to 0.6 of the four highest measured constants, those of Nb₂O₅, SrTa₂O₆, LaLuO₃ and a bismuth borate.", "electronic_dielectric_constant": 3.81, "static_dielectric_constant": 18.1, "mean_born_charges_e": {"Ba": 2.8, "O": -2.24, "Ti": 3.93}}, "run_times": ["r²SCAN+rVV10 relaxation, perturbation theory with a field and Allen–Feldman sums in our DFT code (100 atoms): 832 s on 16 vCPUs (AMD EPYC)."]}